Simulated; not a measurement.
{"formula": "Ga2Te3", "space_group": "Cc", "property": "surface energy and band edges", "of": {"face": "(0 0 1)", "terminations": ["half a plane of Ga, with Te at 2.44 Å beneath it as cut", "half a plane of Ga, with 2 Te at 0.78 Å beneath it as cut"]}, "method": {"name": "r²SCAN+rVV10 on a slab, with HSE06 for the band edges that are marked so", "program": "dft", "known_error": "We haven't tested such a face's values against measurement."}, "notes": ["The surface stress is rough: in our test on one face of a metal, it went from 0.8 to 1.9 N/m with the mesh and the thickness.", "The cut leaves half of one plane on each side, and a face that ends in a whole plane can have very different values.", "The cut breaks 8.8 Ga–Te (2.55 to 2.67 Å) bonds per nm², for the two new faces together.", "The slab's two sides differ, so its energy and stress are their means, and any pair of numbers is in the order of the terminations.", "The slab is bare and stoichiometric. A learned potential (PET-OMat) chose its cut and starting positions, from which r²SCAN+rVV10 relaxed it, with its middle held. A reconstruction may have been missed.", "The remaining notes are on the crystal's structure and ground state.", "Without spin–orbit coupling, a narrow gap in r²SCAN+rVV10 of a compound of Sb, Te, Hg or Tl can be too wide as well as too narrow.", "With spin–orbit coupling a gap in r²SCAN+rVV10 is usually too narrow, so it needn't be nearer the real one than the gap without."], "caution": "Some of these results are doubtful; see the notes after them.", "structure": {"cell": {"a": 7.231, "b": 12.634, "c": 7.21, "beta": 108.83}, "sites": [["Ga", "4a", 0, 0.0866, 0], ["Ga", "4a", 0.0283, 0.2497, 0.5032], ["Te", "4a", 0.1275, 0.4176, 0.3581], ["Te", "4a", 0.1384, 0.2637, 0.8915], ["Te", "4a", 0.1697, 0.0772, 0.3873]], "relaxed_in": "r²SCAN+rVV10", "starting_structure": "a calculated one from the Materials Project", "slab": {"atoms": 30, "thickness_A": 20.5, "surface_cell": {"a": 7.23, "b": 7.28, "gamma": 60.2}}}, "values": {"mean_surface_energy_J_per_m2": 0.7, "ionisation_energy_eV": null, "electron_affinity_eV": null, "mean_tensile_surface_stress_averaged_over_directions_N_per_m": 0.4, "outer_atoms_move_out_from_slab_middle_A": [{"Ga": -0.52}, {"Ga": -2.06}]}, "ground_state": {"method": "r²SCAN+rVV10", "program": "dft", "energy_above_hull_meV_per_atom": 0, "magnetic_order": "none"}, "notes_on_the_results": {"notes": ["Once relaxed, the slab seems to have an electric field inside, which tilts its levels from one face to the other. So its levels are unreliable, and aren't given as values.", "Relaxing forms new Te–Te bonds of 2.77 Å.", "It moves Ga atoms by up to 3.2 Å, so the values are of a face that has rearranged, and may no longer end as it was cut.", "The slab has no gap, because its faces have states of their own or charge passes between them. Moments or a larger reconstruction could open a gap and lower the energy.", "The values leave out spin–orbit coupling, which takes the crystal's gap from 0.94 to 0.78 eV, and can move both band edges.", "Another cut of this face, which the learned potential puts about as low or lower, wasn't calculated to the end or failed a check."]}, "run_times": {"this_property": ["The learned potential PET-OMat, first guess at the structure, which DFT may not use (10 atoms): 7 s on 4 vCPUs (AMD EPYC).", "The learned potential PET-OMat, screening and relaxations of candidate slabs, 3 runs (at most 128 atoms): from 53 s (1 face) to 4.4 min (14 faces) on 16 vCPUs (AMD EPYC), summing to 8.1 min.", "r²SCAN+rVV10 relaxation in a fixed cell, 11 runs (cell with vacuum): from 29 s (20 atoms, 9 k-points, 5 steps) to 6.0 min (80 atoms, 15 k-points, 6 steps) on 16 vCPUs (AMD EPYC), summing to 21 min.", "r²SCAN+rVV10 single point, 22 runs: from 12 s (20 atoms, 9 k-points, cell with vacuum) to 6.7 min (80 atoms, 32 k-points, cell with vacuum) on 16 vCPUs, summing to 36 min.", "r²SCAN+rVV10 single point, 6 runs: from 14 s (10 atoms, 36 k-points) to 40 s (20 atoms, 9 k-points, cell with vacuum) on 4 vCPUs (AMD EPYC), summing to 2.6 min.", "r²SCAN+rVV10 single point with band energies (30 atoms, 16 k-points, bands at 20 k-points, cell with vacuum): 68 s on 16 vCPUs (AMD EPYC).", "r²SCAN+rVV10 single point with band energies, 2 runs (10 atoms, bands at 1 k-point): 12 s (3×3×3 k-mesh) and 18 s (60 k-points) on 4 vCPUs (AMD EPYC).", "HSE06 single point with band energies (10 atoms, 60 k-points, bands at 5 k-points): 67 s on 16 vCPUs (AMD EPYC).", "HSE06 single point, 3 runs (9 k-points, cell with vacuum): from 5.4 min (20 atoms) to 22 min (30 atoms) on 16 vCPUs (AMD EPYC), summing to 38 min.", "HSE06 single point (60 atoms, 6 k-points, cell with vacuum): 37 min on 32 vCPUs (AMD EPYC).", "Together these used 48 vCPU-hours.", "These runs were for 5 cuts of its faces together."]}}